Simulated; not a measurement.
{"material": "amorphous Ge₄₄Te₅₆", "family": "selector and phase-change alloys", "design": {"base": "Ge", "second": "Te", "second_percent": 56, "third": null, "third_percent": 0, "fourth": null, "fourth_percent": 0}, "nominal_atomic_percent": {"Ge": 44.0, "Te": 56.0}, "method": "One cell of this glass, which learned potentials quenched from the melt and DFT then relaxed. One cell's values scatter about the glass's. The melts were cooled under a load, which was chosen to bring six trial glasses near their measured densities. So fast a quench leaves more disorder than a real glass has, and the composition may really crystallise or unmix. The cells were relaxed in r²SCAN+rVV10 at one k-point, without spin, first by VASP and then more tightly by our DFT code, which moved this cell's atoms by up to 0.97 Å. The density, the neighbours, the spectrum and HSE06's levels are our DFT code's, of the cells as it left them. The moduli, the formation energy and any dielectric constant are VASP's, of the cells as VASP had left them. A cell counts as relaxed if no force is over 0.15 eV/Å. A learned potential proposes how the ions follow a strain or a field, and directions in which it slides are pinned. That can leave one cell's modulus a fifth too high. The moduli are Voigt's averages, an upper bound. Neighbours are counted within 0.4 Å of the sum of their covalent radii but not across four-membered rings, and their means are over the atoms. The mean bond length averages each kind of bond's median. The formation energy is from the elements' crystals and molecules, whose runs had their own cutoff and k-meshes, with no correction. The electrons' responses are plain r²SCAN's. The spectrum is our DFT code's, of independent electrons on a 2×2×2 mesh, with the empty bands raised by HSE06's shift. Tauc's line is fitted where α is 100,000 to 400,000 per cm. The index is at 1550 nm, from that spectrum alone. The index leaves out the defects' absorption, below the Tauc gap or under 0.25 eV in r²SCAN. A nearly gapless cell's index can be a fifth from the others'. In plain r²SCAN this cell's gap is 0.56 eV at Γ, but 0.45 eV on the spectrum's mesh, so a gap at Γ overstates its band gap.", "check_against_measurements": {"summary": "Against measurements on chalcogenide films and glasses, this method's mean error, and its root-mean-square error in a change, were: density 3% low and 4% (32 cases, and 1 with no value); Young's modulus 14% low and 20% (32 cases); index 7% high and 11% (18 cases); dielectric constant κ 4% high and 24% (8 cases, and 2 with no value); Tauc gap 22% low and 29% (27 cases). Over amorphous materials of all sorts, they were 1% high and 2% for 50 bond lengths, and 1% high and 13% for 53 coordination numbers. Between like materials the Tauc gap did no better than predicting no change. There were too few cases to judge dielectric constant κ. No formation energy or thermal conductivity was compared. The check didn't have our DFT code's relaxation, spectra and levels, so the errors with those are untested.", "properties": {"density": {"bar": "met", "least_change_taken_as_resolved": "10%"}, "Young's modulus": {"bar": "missed, with an error in a change of 20%, against a bar of 13% and 44% for predicting no change", "least_change_taken_as_resolved": "22%"}, "refractive index": {"bar": "missed, with an error in a change of 11%, against a bar of 3.5% and 22% for predicting no change", "least_change_taken_as_resolved": "13%"}, "mean bond length": {"bar": "missed, with an error in a change of 2.7% among films, against a bar of 2% and 22% for predicting no change", "least_change_taken_as_resolved": "4%"}, "mean coordination number": {"bar": "missed, with an error in a change of 13% (15% among films), against a bar of 10% and 69% for predicting no change", "least_change_taken_as_resolved": "17%"}}, "failed": {"Tauc gap, between like materials": "an error in a change of 29%, against a bar of 9% and 24% for predicting no change"}}, "atoms_in_the_cell": {"Ge": 44, "Te": 56}, "density_g_per_cm3": 5.328, "youngs_modulus_gpa": null, "mean_coordination": 2.88, "mean_bond_length_angstrom": 2.662, "formation_energy_ev_per_atom": 0.071, "refractive_index": 4.409, "tauc_gap_ev": 0.549, "bulk_modulus_gpa": null, "shear_modulus_gpa": null, "hse06_gap_between_levels_at_gamma_ev": 0.804, "failures": ["It gave no response to a field. As VASP had left it, its gap in r²SCAN is under 0.25 eV, which is too narrow for a finite field."], "structure_from_the_learned_potential": {"cubic_cell_side_angstrom": 14.605, "positions_angstrom": {"Ge": [[13.615, 4.553, 3.309], [13.024, 5.985, 11.125], [12.104, 1.875, 3.51], [5.218, 2.95, 0.334], [5.083, 6.463, 3.871], [4.128, 1.688, 4.928], [1.976, 8.302, 12.393], [0.702, 0.424, 5.293], [5.723, 1.87, 12.783], [7.234, 10.499, 11.638], [2.965, 13.903, 5.381], [8.456, 14.306, 13.936], [11.72, 0.1, 7.065], [7.604, 14.429, 6.332], [11.429, 7.888, 4.245], [5.098, 4.376, 10.167], [7.304, 5.241, 13.015], [10.164, 2.136, 8.02], [11.753, 5.435, 7.02], [4.79, 4.802, 7.21], [6.573, 8.023, 10.918], [4.526, 0.549, 9.019], [11.387, 10.133, 1.424], [2.521, 8.036, 9.956], [6.138, 14.086, 13.158], [5.038, 8.849, 7.473], [9.896, 0.647, 2.913], [4.542, 12.711, 0.072], [12.417, 9.58, 12.243], [9.847, 7.13, 7.525], [2.787, 8.379, 6.422], [8.896, 13.374, 9.563], [13.291, 4.133, 0.001], [8.531, 12.373, 0.829], [0.074, 0.348, 9.309], [0.326, 11.489, 13.859], [13.386, 14.59, 12.754], [11.804, 2.826, 10.289], [2.172, 1.713, 1.506], [10.852, 11.627, 12.099], [5.937, 9.461, 1.31], [14.389, 8.44, 1.594], [0.477, 14.447, 1.383], [7.081, 7.834, 4.576]], "Te": [[2.261, 13.564, 9.359], [2.801, 3.924, 0.213], [8.969, 1.788, 0.718], [2.385, 10.047, 4.521], [8.762, 5.991, 5.298], [2.985, 6.002, 5.378], [3.322, 2.459, 7.391], [11.087, 9.291, 6.454], [0.259, 10.33, 11.503], [2.731, 12.956, 2.972], [8.135, 8.359, 2.211], [9.615, 4.499, 9.243], [5.402, 13.127, 6.8], [0.774, 8.547, 8.065], [5.799, 3.989, 3.939], [13.033, 14.022, 4.389], [7.566, 1.72, 8.09], [12.706, 13.25, 9.163], [1.482, 13.783, 13.495], [8.875, 7.01, 12.009], [1.92, 11.837, 6.704], [1.731, 9.968, 0.787], [7.792, 3.012, 11.691], [13.522, 6.412, 5.275], [4.917, 6.149, 12.231], [4.623, 0.785, 1.773], [7.522, 0.902, 3.985], [10.184, 14.421, 11.994], [9.535, 10.733, 9.845], [11.42, 4.899, 1.83], [13.504, 4.588, 8.923], [4.041, 7.716, 1.824], [14.251, 1.874, 7.241], [13.253, 9.874, 3.444], [6.513, 10.131, 5.747], [11.447, 4.442, 12.573], [4.286, 10.022, 9.648], [6.932, 4.812, 0.971], [5.091, 10.099, 13.51], [11.996, 8.09, 10.109], [12.432, 7.999, 14.458], [12.616, 12.18, 0.175], [9.602, 12.839, 6.642], [2.843, 5.514, 9.124], [3.682, 2.289, 11.263], [10.152, 12.566, 2.813], [10.775, 3.285, 5.65], [9.076, 10.384, 13.809], [0.622, 5.991, 12.452], [0.881, 6.181, 2.069], [6.24, 12.023, 2.147], [6.282, 13.032, 10.785], [12.89, 1.409, 0.429], [1.708, 2.619, 3.989], [6.715, 7.053, 8.414], [14.514, 2.003, 11.327]]}}, "structure_relaxed_by_dft": {"cubic_cell_side_angstrom": 14.771, "positions_angstrom": {"Ge": [[13.98, 4.527, 2.977], [13.224, 5.928, 11.161], [12.318, 1.744, 3.775], [5.22, 3.095, 0.163], [5.106, 6.68, 3.84], [3.945, 1.569, 5.188], [1.862, 8.499, 12.485], [0.798, 14.706, 5.186], [5.719, 2.059, 12.729], [7.219, 10.607, 12.213], [3.49, 13.864, 5.563], [8.591, 14.75, 14.191], [11.585, 14.672, 7.389], [7.724, 14.584, 6.536], [11.656, 7.771, 4.186], [5.108, 4.964, 9.926], [7.325, 5.557, 13.06], [10.084, 2.561, 8.368], [12.173, 5.052, 6.799], [4.887, 4.628, 6.552], [7.45, 8.413, 10.788], [4.261, 0.862, 9.344], [11.495, 10.21, 1.557], [2.405, 8.262, 10.023], [6.293, 14.476, 13.303], [5.002, 8.758, 7.414], [10.083, 0.705, 3.036], [4.66, 13.301, 0.264], [12.446, 9.567, 12.416], [10.186, 6.473, 7.069], [2.698, 8.53, 6.453], [9.275, 13.452, 9.812], [13.445, 4.02, 14.642], [8.629, 12.746, 0.876], [0.019, 0.032, 9.449], [0.253, 11.724, 14.04], [13.027, 14.496, 13.0], [11.909, 2.545, 10.569], [2.255, 1.732, 1.518], [11.121, 11.779, 12.32], [5.958, 9.775, 1.418], [14.614, 8.655, 1.661], [0.55, 14.64, 1.323], [7.26, 7.809, 4.506]], "Te": [[2.353, 13.704, 9.616], [2.772, 3.971, 0.215], [9.046, 1.977, 0.968], [2.426, 10.248, 4.553], [8.929, 5.742, 4.873], [2.993, 6.167, 5.373], [2.998, 2.611, 7.517], [10.979, 8.876, 6.598], [0.088, 10.45, 11.719], [3.012, 13.23, 3.055], [8.162, 8.521, 2.124], [9.37, 5.241, 9.208], [5.629, 13.055, 6.911], [0.687, 8.78, 8.064], [5.571, 4.101, 3.973], [12.876, 14.093, 4.949], [7.568, 1.576, 8.434], [12.874, 13.049, 9.184], [1.561, 13.926, 13.661], [9.127, 7.353, 12.716], [1.973, 12.014, 6.755], [1.683, 10.318, 0.867], [7.811, 3.319, 11.773], [13.802, 6.218, 5.142], [5.324, 6.827, 11.915], [4.798, 0.984, 1.801], [7.783, 1.071, 4.28], [10.336, 0.166, 12.18], [9.874, 10.808, 10.119], [11.661, 4.879, 1.741], [13.568, 4.337, 9.019], [4.005, 8.05, 1.906], [0.114, 1.572, 7.328], [13.368, 9.934, 3.621], [6.707, 10.023, 5.845], [11.565, 4.378, 12.607], [4.516, 9.905, 9.677], [6.853, 5.044, 0.778], [5.072, 10.38, 13.775], [12.192, 8.075, 10.228], [12.598, 8.144, 14.746], [12.794, 12.367, 0.473], [9.617, 12.844, 6.898], [2.678, 5.827, 9.174], [3.505, 2.412, 11.445], [10.307, 12.835, 2.835], [10.814, 3.061, 5.712], [9.233, 10.703, 14.07], [0.518, 6.208, 12.696], [1.022, 6.399, 1.952], [6.382, 12.335, 2.259], [6.702, 13.03, 11.098], [13.004, 1.332, 0.43], [1.658, 2.446, 4.041], [6.376, 6.542, 7.847], [14.358, 1.701, 11.474]]}}, "structure_as_vasp_had_left_it": {"cubic_cell_side_angstrom": 14.77, "positions_angstrom": {"Ge": [[13.891, 4.551, 3.068], [13.12, 6.039, 11.23], [12.371, 1.786, 3.596], [5.273, 2.997, 0.305], [5.149, 6.498, 3.861], [3.98, 1.85, 5.054], [1.914, 8.444, 12.454], [0.823, 0.349, 5.422], [5.78, 1.954, 12.869], [7.49, 10.645, 11.881], [3.341, 14.037, 5.386], [8.614, 14.664, 14.173], [11.772, 14.726, 7.115], [7.771, 14.577, 6.511], [11.62, 7.728, 4.236], [5.095, 4.508, 10.312], [7.212, 5.497, 13.204], [10.22, 2.429, 8.294], [12.192, 5.069, 6.815], [4.764, 4.98, 7.285], [6.524, 8.194, 10.959], [4.439, 0.67, 9.193], [11.481, 10.198, 1.515], [2.443, 8.21, 9.974], [6.318, 14.343, 13.277], [5.078, 8.965, 7.509], [10.135, 0.649, 2.989], [4.662, 13.077, 0.133], [12.485, 9.666, 12.414], [10.174, 6.429, 7.115], [2.819, 8.594, 6.456], [9.448, 13.622, 9.711], [13.4, 4.139, 14.677], [8.668, 12.638, 0.849], [14.716, 0.218, 9.369], [0.308, 11.676, 14.033], [12.979, 14.524, 12.983], [11.873, 2.738, 10.584], [2.222, 1.714, 1.474], [11.115, 11.837, 12.404], [6.011, 9.619, 1.3], [14.558, 8.582, 1.644], [0.502, 14.607, 1.33], [7.22, 7.777, 4.537]], "Te": [[2.242, 13.784, 9.528], [2.851, 3.954, 0.212], [9.066, 1.91, 0.929], [2.446, 10.303, 4.551], [8.91, 5.71, 4.922], [3.052, 6.206, 5.421], [3.224, 2.486, 7.52], [10.902, 8.857, 6.642], [0.157, 10.445, 11.686], [2.873, 13.203, 2.931], [8.202, 8.413, 2.153], [9.443, 5.054, 9.21], [5.556, 13.219, 6.815], [0.737, 8.666, 8.009], [5.754, 3.934, 4.15], [13.218, 14.128, 4.59], [7.669, 1.58, 8.412], [12.86, 13.158, 9.083], [1.558, 13.914, 13.664], [8.817, 7.292, 12.362], [1.96, 12.108, 6.682], [1.703, 10.138, 0.794], [7.768, 3.301, 11.839], [13.835, 6.271, 5.197], [4.83, 6.301, 12.335], [4.703, 0.799, 1.802], [7.868, 1.11, 4.277], [10.324, 0.288, 12.145], [9.926, 10.963, 10.122], [11.592, 4.944, 1.786], [13.58, 4.504, 9.092], [4.074, 7.933, 1.925], [14.479, 1.851, 7.342], [13.357, 9.864, 3.637], [6.605, 10.109, 5.679], [11.476, 4.507, 12.695], [4.292, 10.148, 9.703], [6.95, 4.923, 0.946], [5.242, 10.24, 13.644], [12.084, 8.174, 10.265], [12.562, 8.133, 14.669], [12.849, 12.326, 0.472], [9.675, 12.854, 6.821], [2.822, 5.659, 9.218], [3.659, 2.35, 11.372], [10.312, 12.764, 2.842], [10.87, 3.091, 5.637], [9.259, 10.579, 14.084], [0.522, 6.163, 12.629], [0.959, 6.314, 1.945], [6.397, 12.194, 2.175], [6.788, 13.167, 10.95], [13.021, 1.406, 0.42], [1.608, 2.604, 3.999], [6.643, 7.033, 8.332], [14.282, 1.766, 11.486]]}}, "notes_on_the_results": {"why_null": "Values of youngs_modulus_gpa, bulk_modulus_gpa and shear_modulus_gpa that aren't known to be sound are left out."}, "run_times": ["melt and quench on a learned NEP in LAMMPS, and an anneal on PET-MAD-S 1.6, 6 runs (100 atoms): 686 to 1,038 s each on 4 vCPUs (Intel Xeon).", "r²SCAN+rVV10 relaxation in our DFT code, 6 runs (100 atoms): 76 to 229 s each on 8 vCPUs (AMD EPYC).", "r²SCAN optical spectrum and HSE06 levels in our DFT code, 6 runs (100 atoms): 137 to 371 s each on 16 vCPUs (AMD EPYC, Intel Xeon)."]}